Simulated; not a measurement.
{"formula": "WSi2", "space_group": "P6_222", "property": "point defect", "of": {"defect": "In on Si's site"}, "method": {"name": "DD-RSH-CAM supercell at one k-point, with the atoms held where r²SCAN left them after a search in PBEsol, and corrected for its size", "program": "VASP 6.6.1, with our DFT code for the band gap and the permittivities, and pydefect 0.10.1 for the correction", "known_error": "Four deep acceptors' levels were 0.4 to 1.2 eV deeper than measured."}, "notes": ["Charges from +1 to −1 were calculated, in a supercell of 72 atoms whose images lie 10.3 Å apart. There, at one mean-value k-point, away from Γ, VASP relaxed six defect structures with PBEsol, and then, with r²SCAN, the best at each charge that the defect held. A relaxation stops, often at its first step in the second functional, once it is predicted to gain under 4 meV more in the first or 8 meV in the second, and that gain is counted. One that runs out of steps may have up to 50 meV left. The size correction (after Kumagai and Oba) uses a static permittivity of 48 to 52 by axis.", "Only the nearest neighbours are listed, so longer bonds may be left out.", "A shallow level's depth isn't the hybrid's own, since the model takes its mass and permittivity from the study in r²SCAN.", "The remaining notes are on the crystal's structure and ground state.", "A real form can lie above another if it is made at high pressure or temperature. DFT can also misrank two forms, as r²SCAN puts rutile above anatase, and hcp Co above bcc.", "In an intermetallic compound, boride, carbide or silicide of a transition metal, the gap in r²SCAN can be too wide as well as too narrow."], "caution": "Some of these results are doubtful; see the notes after them.", "structure": {"cell": {"a": 4.58, "c": 6.609}, "sites": [["W", "3c", 0.5, 0, 0], ["Si", "6i", 0.1636, 0.3272, 0]], "relaxed_in": "r²SCAN", "starting_structure": "a calculated one from the Materials Project"}, "values": {"host_band_gap_eV": 0.26, "stable_charges": [0, -1], "transition_levels": [{"charges": "0/-1", "above_valence_band_eV": 0.0, "below_conduction_band_eV": 0.26, "kind": "shallow acceptor"}]}, "ground_state": {"method": "r²SCAN", "program": "our DFT code", "energy_above_hull_meV_per_atom": 72, "magnetic_order": "none"}, "notes_on_the_results": {"notes": ["VASP then ran DD-RSH-CAM on two of the defect's structures and on the perfect cell, with the atoms held. Those are the states that were stable in r²SCAN or might become so, and the hybrid hasn't tested any other charge. The valence-band top is the perfect cell's highest level, moved by r²SCAN's step from its k-point to the true top, and the gap of 0.3 eV is DD-RSH-CAM's by our DFT code. These values leave out spin–orbit coupling, which narrows the ground state's gap by 0.02 eV. DD-RSH-CAM's share of exact exchange falls from 100% at short range to 4% at long range, which is the inverse of the crystal's electronic permittivity, and is half way between at 0.3 Å. Where a band edge is made of d levels whose shell isn't full, DD-RSH-CAM's gap can be far too wide: by 1 to 3 eV in the monoxides from MnO to NiO (Liu et al., 2020, J. Phys.: Condens. Matter 32, 015502). In our tests it is 0.7 eV too wide in TiO₂, whose shell is empty, and in LiCoO₂, whose cobalt has no moment, it is 6.5 eV where HSE06 gives 4.2.", "As the Fermi level rises through the gap, the defect's charge goes from 0 to −1. (0/−1) is shallow: no deeper state of its hole was found, and a hydrogen-like model with a calculated band mass of 0.47 free-electron masses binds it by under 0.01 eV. No positive state was found to be stable in the gap.", "Counting from the valence-band top, the study from r²SCAN's energies, in HSE06's gap of 0.4 eV, has (0/−1) shallow, under 0.01 eV from the valence-band top by a hydrogen-like model.", "At a charge of −1, it has 9 Si at 2.64 to 3.19 Å and 5 W at 2.67 to 2.76 Å, where Si had 9 Si at 2.56 to 3.21 Å and 5 W at 2.58 to 2.67 Å.", "In DD-RSH-CAM some of the charge is in a band at a charge of 0, so that state is left out.", "These further numbers aren't settled. A state at a charge of 0 isn't counted, since some of the charge is in a band. If it is counted, then by DD-RSH-CAM's own states, at 0 and −1, (0/−1) lies 0.21 eV inside the valence band. The energy of so spread a hole depends on the cell. At its one k-point, the perfect crystal's highest filled level lies 0.35 eV below the valence-band top, and the hole gains up to 0.08 eV by exchange with itself.", "The remaining notes are on the crystal's structure and ground state.", "The crystal lies 72 meV per atom above another structure of this formula, a measured one (COD 1532195) in space group I4/mmm."]}, "run_times": {"this_property": ["Our DFT code, r²SCAN DFPT permittivity and Born charges with their ground state (9 atoms, 245 k-points, 700-point k-mesh for the density and further k-points of its own for the field's response): 15 s on 16 vCPUs (AMD EPYC).", "Our DFT code, RPA@r²SCAN dielectric matrix at one q-point with its ground state (9 atoms, 2×2×2 k-mesh, 1,077 empty bands, 150 eV screening cutoff): 11 s on 16 vCPUs (AMD EPYC).", "Our DFT code, DD-RSH-CAM single point (9 atoms, 144 k-points): 18 s on 16 vCPUs (AMD EPYC).", "Our DFT code, DD-RSH-CAM's screened stand-in single point with band energies, 2 runs (9 atoms, 144 k-points): 33 s (bands at 3 k-points) and 51 s (bands at 5 k-points) on 16 vCPUs (AMD EPYC).", "Our DFT code, r²SCAN single point (9 atoms, 100 k-points): 5 s on 4 vCPUs (AMD EPYC).", "Our DFT code, HSE06 single point with band energies (9 atoms, 144 k-points, bands at 3 k-points): 39 s on 16 vCPUs (AMD EPYC).", "Our DFT code, r²SCAN single point with band energies (9 atoms, 245 k-points, bands at 4 k-points): 7 s on 4 vCPUs (AMD EPYC).", "Our DFT code, r²SCAN DFPT Γ-point phonons, permittivity and Born charges with their ground state (9 atoms, 245 k-points, 700-point k-mesh for the density and further k-points of its own for the field's response): 25 s on 16 vCPUs (AMD EPYC).", "pydefect, finite-size charge corrections, 6 runs: 2 s each on 4 vCPUs, summing to 12 s.", "Its runs, timed or not, include those on the perfect crystal, and the semilocal search for the defect's structures."]}}